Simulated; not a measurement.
{"formula": "Na2CoGaO4", "space_group": "R-3m", "property": "effective masses", "method": {"name": "r²SCAN+U without spin–orbit coupling or phonons, as the bare bands' conductivity masses, averaged over each edge's carriers at 300 K", "program": "The DFT code and BoltzTraP2 26.3.1"}, "notes": ["A carrier's mass is the harmonic mean over directions.", "The distance to the next band is the least at one k-point, among the states within 0.1 eV of the edge.", "Values are capped at 50 mₑ. A heavier mass is only rough, and the interpolation's noise can make it far too light.", "Coordinates of k are in the reciprocal axes of the conventional cell.", "The remaining notes are on the crystal's structure and ground state.", "In a compound of low-spin Fe, Co or Ni without moments, the gap in r²SCAN+U can be too wide as well as too narrow."], "caution": "Some of these results are doubtful; see the notes after them.", "structure": {"cell": {"a": 2.93, "c": 31.448}, "sites": [["Na", "6c", 0, 0, 0.2518], ["Co", "3a", 0, 0, 0], ["Ga", "3b", 0, 0, 0.5], ["O", "6c", 0, 0, 0.1327], ["O", "6c", 0, 0, 0.3643]], "relaxed_in": "r²SCAN+U (U = 2.3 eV on Co)", "starting_structure": "a calculated one, made by putting other elements into a structure from the Materials Project or the Crystallography Open Database and relaxing it with the learned potential PET-OMat"}, "values": {"electron_mass_mₑ": 2.3, "electron_masses_by_direction_mₑ": {"in the ab plane": 1.5, "along c": "over 50"}, "electron_density_of_states_mass_mₑ": 9.6, "effective_density_of_conduction_states_at_300_K_per_cm3": 7.5e+20, "conduction_bottom_at": "near k = (0, 0.27, 0.67)", "distance_to_the_next_conduction_band_eV": 0.5, "hole_mass_mₑ": 4.9, "hole_masses_by_direction_mₑ": {"in the ab plane": 3.6, "along c": 15}, "hole_density_of_states_mass_mₑ": 13, "effective_density_of_valence_states_at_300_K_per_cm3": 1.2e+21, "valence_top_at": "near k = (0, 0.13, 1.33)", "distance_to_the_next_valence_band_eV": 0.25}, "ground_state": {"method": "r²SCAN+U", "program": "dft", "energy_above_hull_meV_per_atom": 14, "magnetic_order": "none"}, "notes_on_the_results": {"notes": ["Electrons, whose edge lies at a point near k = (0, 0.27, 0.67): 1.51 mₑ in the ab plane and 140 along c, with a harmonic mean of 2.26. Their density-of-states mass, with all bands and valleys, is 9.64 mₑ. At the edge's own wavevector, the next band lies 0.75 eV higher. Among the states within 0.1 eV of the edge, that vertical distance falls to about 0.50 eV."], "on_the_method": {"known_error": "We have no test on bands as narrow as its holes', whose masses depend strongly on the functional and the U, and whose real carriers often hop as small polarons."}}, "run_times": {"this_property": ["r²SCAN+U single point with band energies, 3 runs (8 atoms, 675 k-points): from 4 s (bands at 2 k-points) to 7 s (bands at 259 k-points) on 4 vCPUs (AMD EPYC), summing to 17 s.", "r²SCAN+U single point with band energies, 3 runs (8 atoms, 675 k-points): from 4 s (bands at 295 k-points) to 6 s (bands at 320 k-points) on 16 vCPUs (AMD EPYC), summing to 15 s.", "BoltzTraP2, band interpolation and Boltzmann transport (8 atoms, 4 bands, 586 irreducible k-points): 11 s on 4 vCPUs (AMD EPYC).", "Together these used 5.9 vCPU-minutes."]}}